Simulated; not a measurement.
{"series": "Loss of an alkene from OiPr in Zr(OiPr)Z3, in the gas", "what_changes": "the ligand Z, which stays", "about": "These values are gathered from the members' own records, and the series may have further members that aren't given here. A pair of members is compared in the methods that have both. The methods disagree on it if two put it in opposite orders, each by more than any stated margin, and it's otherwise too close to tell if one is within that margin. Signs are counted likewise. A percentage is null where the mean size is within the margin. Agreement between methods doesn't show that they're right.", "quantities": [{"quantity": "the reaction's enthalpy at 298 K, in kJ/mol", "methods_and_checks": ["Single points, in Gaussian bases, on PBE0-D3(BJ) structures, with shared vibrational and spin–orbit terms. CCSD(T) is in a triple-zeta basis, with MP2's correction to quadruple zeta. A member may never have been made. The check that follows covers only the members that are marked as within it. On 16 measured enthalpies of reductive elimination (of H2, CH4, SiH4 or a halogen, mostly from groups 13 and 14), ωB97M-V is off by a mean of 11 kJ/mol (3.7%), and passes the marks that were set beforehand."], "members": [{"member": "ZrCl3(OiPr) (Z = Cl)", "ωB97M-V": 78.5, "PBE0-D3(BJ)": 90.1, "r²SCAN-D4": 84.9, "ωB97M(2)": 85.2, "CCSD(T)": 81.0}, {"member": "Zr(NMe2)3(OiPr) (Z = NMe2, dimethylamido)", "ωB97M-V": 69.1, "PBE0-D3(BJ)": 80.0, "r²SCAN-D4": 74.3, "ωB97M(2)": 72.8, "CCSD(T)": 69.5}, {"member": "Zr(OMe)3(OiPr) (Z = OMe, methoxo)", "ωB97M-V": 66.9, "PBE0-D3(BJ)": 78.2, "r²SCAN-D4": 73.2, "ωB97M(2)": 71.2, "CCSD(T)": 67.7}, {"member": "Zr(OiPr)4 (Z = OiPr, isopropoxo)", "note": "In PBE0-D3(BJ), Zr(OH)(OiPr)3 keeps 2 stray imaginary modes, of up to 65i cm⁻¹, which pushing the atoms that way didn't remove.", "ωB97M-V": 67.3, "PBE0-D3(BJ)": 78.2, "r²SCAN-D4": 73.4, "ωB97M(2)": 71.8}], "agreement": {"margin": 4.0, "all methods": {"on_each_member's_sign": {"agree": 4, "disagree": 0}, "on_each_pair's_order": {"agree": 3, "disagree": 0, "too_close_to_tell": 3}}, "PBE0-D3(BJ) against ωB97M-V": {"on_each_member's_sign": {"agree": 4, "disagree": 0}, "on_each_pair's_order": {"agree": 3, "disagree": 0, "too_close_to_tell": 3}, "mean_difference": 11.2, "mean_absolute_difference_as_percent_of_the_mean_size": 15.9, "mean_absolute_difference_in_changes_between_members_as_percent_of_their_mean_size": 6.8}, "r²SCAN-D4 against ωB97M-V": {"on_each_member's_sign": {"agree": 4, "disagree": 0}, "on_each_pair's_order": {"agree": 3, "disagree": 0, "too_close_to_tell": 3}, "mean_difference": 6.0, "mean_absolute_difference_as_percent_of_the_mean_size": 8.5, "mean_absolute_difference_in_changes_between_members_as_percent_of_their_mean_size": 10.4}, "ωB97M(2) against ωB97M-V": {"on_each_member's_sign": {"agree": 4, "disagree": 0}, "on_each_pair's_order": {"agree": 3, "disagree": 0, "too_close_to_tell": 3}, "mean_difference": 4.8, "mean_absolute_difference_as_percent_of_the_mean_size": 6.8, "mean_absolute_difference_in_changes_between_members_as_percent_of_their_mean_size": 25.1}, "CCSD(T) against ωB97M-V": {"on_each_member's_sign": {"agree": 3, "disagree": 0}, "on_each_pair's_order": {"agree": 2, "disagree": 0, "too_close_to_tell": 1}, "mean_difference": 1.23, "mean_absolute_difference_as_percent_of_the_mean_size": 1.7, "mean_absolute_difference_in_changes_between_members_as_percent_of_their_mean_size": 18.1}}}, {"quantity": "the saddle point's enthalpy over the separate reactants at 298 K, in kJ/mol", "methods_and_checks": ["Single points, in Gaussian bases, on PBE0-D3(BJ) structures, with shared vibrational and spin–orbit terms. CCSD(T) is in a triple-zeta basis, with MP2's correction to quadruple zeta. A member may never have been made. The check that follows covers only the members that are marked as within it. A check on 9 measured activation energies (of β-hydride elimination from alkyls of B, Al and Ga, and of the decay of SiH4, Si2H6 and GeH4) missed its marks, as only 5 gave a saddle in PBE0. With ωB97M-V added for such saddles, 9 of the same cases give one, and ωB97M-V is off by a mean of 10 kJ/mol (6.3%), and most on Si2H6, whose saddle lies under its products. Its changes between like molecules are 83% off, and too few are clear for a verdict."], "members": [{"member": "ZrCl3(OiPr) (Z = Cl)", "ωB97M-V": 222.9, "PBE0-D3(BJ)": 223.2, "r²SCAN-D4": 208.5, "ωB97M(2)": 220.9, "CCSD(T)": 230.0}, {"member": "Zr(NMe2)3(OiPr) (Z = NMe2, dimethylamido)", "ωB97M-V": 269.8, "PBE0-D3(BJ)": 262.9, "r²SCAN-D4": 247.0, "ωB97M(2)": 269.1, "CCSD(T)": 274.1}, {"member": "Zr(OMe)3(OiPr) (Z = OMe, methoxo)", "ωB97M-V": 267.5, "PBE0-D3(BJ)": 261.0, "r²SCAN-D4": 244.0, "ωB97M(2)": 266.8, "CCSD(T)": 271.8}, {"member": "Zr(OiPr)4 (Z = OiPr, isopropoxo)", "note": "In PBE0-D3(BJ), Zr(OH)(OiPr)3 keeps 2 stray imaginary modes, of up to 65i cm⁻¹, which pushing the atoms that way didn't remove.", "ωB97M-V": 268.8, "PBE0-D3(BJ)": 262.8, "r²SCAN-D4": 245.0, "ωB97M(2)": 268.2}], "agreement": {"margin": 4.0, "all methods": {"on_each_member's_sign": {"agree": 4, "disagree": 0}, "on_each_pair's_order": {"agree": 3, "disagree": 0, "too_close_to_tell": 3}}, "PBE0-D3(BJ) against ωB97M-V": {"on_each_member's_sign": {"agree": 4, "disagree": 0}, "on_each_pair's_order": {"agree": 3, "disagree": 0, "too_close_to_tell": 3}, "mean_difference": -4.78, "mean_absolute_difference_as_percent_of_the_mean_size": 1.9, "mean_absolute_difference_in_changes_between_members_as_percent_of_their_mean_size": 15.6}, "r²SCAN-D4 against ωB97M-V": {"on_each_member's_sign": {"agree": 4, "disagree": 0}, "on_each_pair's_order": {"agree": 3, "disagree": 0, "too_close_to_tell": 3}, "mean_difference": -21.1, "mean_absolute_difference_as_percent_of_the_mean_size": 8.2, "mean_absolute_difference_in_changes_between_members_as_percent_of_their_mean_size": 20.4}, "ωB97M(2) against ωB97M-V": {"on_each_member's_sign": {"agree": 4, "disagree": 0}, "on_each_pair's_order": {"agree": 3, "disagree": 0, "too_close_to_tell": 3}, "mean_difference": -1.0, "mean_absolute_difference_as_percent_of_the_mean_size": 0.4, "mean_absolute_difference_in_changes_between_members_as_percent_of_their_mean_size": 3.0}, "CCSD(T) against ωB97M-V": {"on_each_member's_sign": {"agree": 3, "disagree": 0}, "on_each_pair's_order": {"agree": 2, "disagree": 0, "too_close_to_tell": 1}, "mean_difference": 5.23, "mean_absolute_difference_as_percent_of_the_mean_size": 2.1, "mean_absolute_difference_in_changes_between_members_as_percent_of_their_mean_size": 6.0}}}]}